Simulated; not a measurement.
{"step": "O3* → O2* + O*", "covered_by": "O*, 10 in the cell, or 9.9 a nm²", "face": "Rh(111)", "about": "Part of a network of reactions for the thermal atomic layer deposition of Rh on itself. The slab was cut from the crystal at rev-vdW-DF2's lattice (a = 3.811 Å), and is 6.6 Å thick, with its lowest 50% of atoms held. In rev-vdW-DF2's tests of this slab with Cl, CO and an adatom, a finer k-mesh than the energies' moved an energy of adsorption by up to 0.01 eV (0.6%), a wider cell (where the site was the same) by 0.04 eV (2.1%), and more held layers by 0.06 eV (3.0%), where the percentages are of those energies' mean size. The clean slab has no moment in rev-vdW-DF2, but r²SCAN+rVV10 has a magnetic state that is 3 meV an atom lower, which isn't used.", "method": "Plane-wave PAW DFT in our DFT code. rev-vdW-DF2 made the structures and vibrations, from starts that learned potentials proposed, and r²SCAN+rVV10, optB88-vdW and RPBE are single points on those structures. optB88-vdW is close kin to rev-vdW-DF2, so their agreement shows little. RPBE has no dispersion, so it binds large fragments too weakly, to the slab and to each other. A star marks what is adsorbed. Energies are electronic, with no zero-point energy unless they say so. PET-MAD ran with D3 dispersion. The slab is Rh64, with its lowest 32 atoms held, in a cell of 1.01 nm² by 22.5 Å, with a dipole correction. Its k-mesh is 2×2 shifted for structures and 3×3 shifted for energies, which are extrapolated from a Gaussian smearing of 0.2 eV. Each energy had a search for lower electronic states. rev-vdW-DF2's also tested for a magnet, and the other methods have spin only where it found one. In a bond or a structure the slab's atoms are marked (s) and the layer's (l), and z is from the slab's highest atom under the layer alone. Atoms count as bonded within 1.22 times the sum of their covalent radii plus 0.1 Å, and hollows of different stacking aren't told apart. Wavenumbers are with the slab held still, so by the reduced mass the stretch of a bond to one of its atoms is too low, by up to about half where that atom is much the lighter. The layer is held still too, so the stretch of a heavy atom's bond to one of its light atoms can be several times too low. The layer's copies are spectators, and whatever the equation names is added to them. Every structure has that same count, which stay whole on the slab but are arranged anew, and its energy is taken against the layer alone, as its own search arranged it, which needn't be the lowest way. What is added can squeeze the spectators into the rest of a small cell, which can cost more than on a wide face at this coverage. Only a metal atom that is added, bare or in a complex, may bond to spectators, and not if one of its ligands is their like. Any other bond to one counts as another species, and so as another step. Whether such a layer would form, or last at a process's temperature, isn't tested here. Each reactant and product is at its lowest found, in a cell of its own with the whole layer. But O3* was sought by landing the free molecule, so a lower form may lie behind a barrier. A path may pass through such a form, and the values still count from the given one.", "the_layer_alone_in_rev-vdW-DF2": {"copies_by_their_bonds": {"O to 3 Rh": 10}}, "search": "The learned potential PET-MAD began 18 scans and 40 guesses with the bonds half made, tried tops in 64 further arrangements of the spectators, and refined the lowest. DFT tried 3 of its lowest paths, and a lower one may exist. Moves between sites, of the spectators too, are taken to be faster than the step.", "known_errors": ["Against 15 barriers of small molecules on Ru, Rh, Ir and NiAl, derived from measurements (three are those of functionals that match molecular beams, one of them RPBE), the mean absolute error was 0.41 eV (46% of the mean size) in rev-vdW-DF2, 0.50 (55%) in r²SCAN+rVV10, 0.35 (39%) in optB88-vdW and 0.16 (18%) in RPBE. On average rev-vdW-DF2 put the 7 from the gas 0.56 eV (77%) too low, the 5 splittings on the surface 0.29 eV (31%) too low and the 3 recombinations 0.28 eV (22%) too high. In rev-vdW-DF2, 29 differences between them of over 0.2 eV (0.87 on average) were 58% off, and 86% had the right sign. So rev-vdW-DF2 missed our pass mark (0.2 eV and 25%, with differences under 50% off and 85% right in sign). RPBE met it. Trends between faces are barely tested. No measured case had a halogen, a precursor or a large ligand, or was on Mo or a silicide.", "That check is of clean faces. Among spectators only two values were checked, water's binding among O on Ru and CO's barrier to burning among O on Rh (with 0.44 of a layer, against the measured 0.5), and the mean absolute error was 0.18 eV (20% of the mean size) in rev-vdW-DF2, 0.33 (37%) in r²SCAN+rVV10, 0.18 (21%) in optB88-vdW and 0.27 (30%) in RPBE. These are too few for a pass.", "A lower arrangement may exist. A fragment that is no step's reactant has seldom had such a start.", "Of 161 random states and tops on covered faces, a search twice as long from another seed found one lower by over 0.1 eV for 29 (18%), by 1.12 eV at most, and only a higher one for 25. It found one for 1 of the 2 that had none.", "In 14 random cases with no spin in the narrower cells, VASP's r²SCAN+rVV10 gave the saddles' heights over their two ends within 0.008 eV of this program's on average (1.0% of their mean size), and 0.04 eV at worst."], "outcome": "The top is a saddle that was converged on DFT's forces, with a negative curvature along its mode. DFT relaxations from its two sides gave the structures before and after it. Those could stop at 0.05 eV/Å, so either may be a shelf and no true minimum.", "top_above_the_reactants_eV": {"covered": {"rev-vdW-DF2": 0.18, "r²SCAN+rVV10": 0.4, "optB88-vdW": 0.16, "RPBE": 0.13, "range": "0.27 eV, 124% of their mean size (0.24 eV without RPBE)"}}, "top_above_the_free_molecule_eV": {"covered": {"rev-vdW-DF2": -1.01, "r²SCAN+rVV10": -1.1, "optB88-vdW": -1.12, "RPBE": -0.14, "range": "0.98 eV, 116% of their mean size (0.11 eV without RPBE)", "signs": "agree"}}, "top_above_the_products_eV": {"covered": {"rev-vdW-DF2": 1.75, "r²SCAN+rVV10": 2.21, "optB88-vdW": 1.66, "RPBE": 1.38, "range": "0.83 eV, 47% of their mean size (0.55 eV without RPBE)"}}, "reaction_energy_eV": {"covered": {"rev-vdW-DF2": -1.57, "r²SCAN+rVV10": -1.81, "optB88-vdW": -1.5, "RPBE": -1.25, "range": "0.56 eV, 37% of their mean size (0.31 eV without RPBE)", "signs": "agree"}}, "entrance": "PET-MAD pressed the molecule through the layer onto the slab and lifted it off in several ways, and DFT relaxed only the highest point of the lowest one or two, with the height of its centre held and springs that keep its bonds from stretching far, which can raise it. A point whose layer then moved by over 0.8 Å is passed over, so the easiest way in may be lower. It lay 3.4 Å from the slab, and at -0.19 eV against the free molecule in rev-vdW-DF2. So no clear barrier over the gas was seen, but the potential may hide one further in.", "rates": {"about": "By transition-state theory, at kT/h over the highest in free energy of the top and the two sides, with no tunnelling, diffusion or count of equivalent paths. Where two fragments meet, a constant is per site, and is to be multiplied by both coverages. The adsorbate's atoms vibrate harmonically on a rigid slab, with imaginary modes and those under 50 cm⁻¹ raised to that, which understates the entropy of what is loosely bound. They leave out the layer's own vibrations and the entropy of its arrangements.", "°C": [200, 300, 400], "forward": {"rev-vdW-DF2_zero_point_change_to_the_top_eV": 0.0, "rev-vdW-DF2_prefactor_over_the_top_at_300_°C_per_s": "3.9e+12", "log10_rate_constant_per_s": {"rev-vdW-DF2": [10.6, 11.0, 11.2], "r²SCAN+rVV10": [8.3, 9.0, 9.6], "optB88-vdW": [10.9, 11.2, 11.4], "RPBE": [11.2, 11.4, 11.6], "range": [2.9, 2.4, 2.0], "range_without_RPBE": [2.6, 2.2, 1.8]}}, "backward": {"rev-vdW-DF2_zero_point_change_to_the_top_eV": -0.03, "rev-vdW-DF2_prefactor_over_the_top_at_300_°C_per_s": "2.4e+13", "log10_rate_constant_per_s": {"rev-vdW-DF2": [-4.9, -1.7, 0.6], "r²SCAN+rVV10": [-9.9, -5.8, -2.9], "optB88-vdW": [-4.0, -0.9, 1.2], "RPBE": [-1.1, 1.5, 3.3], "range": [8.8, 7.3, 6.2], "range_without_RPBE": [5.9, 4.9, 4.1]}}, "from_the_gas": {"about": "Of an ideal gas that is trapped at every collision, and then either leaves or takes this step, on 15 sites a nm². It assumes a free way to where the path begins, which may be a ready hole in the layer, so the real chance may be orders of magnitude lower.", "collisions_per_site_and_s_at_10_Pa": [12000.0, 11000.0, 9800.0], "log10_chance_per_collision_if_the_way_in_is_free": {"rev-vdW-DF2": [0.0, 0.0, 0.0], "r²SCAN+rVV10": [0.0, 0.0, 0.0], "optB88-vdW": [0.0, 0.0, 0.0], "RPBE": [-3.3, -3.4, -3.4], "range": [3.3, 3.4, 3.4], "range_without_RPBE": [0.0, 0.0, 0.0]}}}, "in_rev-vdW-DF2": {"apart": {"O3*": "O to 1 Rh (×2)", "O*": "O to 3 Rh", "O2*": "O to 1 Rh (×2)"}, "along_the_path": {"before": {"eV_against_the_top_on_the_structures_mesh": -0.06, "parting_O1–O2_Å": 1.4, "bonded": "O to 1 Rh (×2)"}, "top": {"eV_against_the_top_on_the_structures_mesh": 0.0, "parting_O1–O2_Å": 1.93, "bonded": "O to 1 Rh (×2)"}, "after": {"eV_against_the_top_on_the_structures_mesh": -0.37, "parting_O1–O2_Å": 2.7, "bonded": "O to 1 Rh (×3)"}}, "at_the_top": {"bonds_to_the_slab_Å": {"O1–Rh(s)": [1.8], "O3–Rh(s)": [2.0]}, "own_bonds_Å": {"O2–O3": 1.27}, "bader_charge_e": -0.69, "bader_charges_e": {"O1": -0.46, "O2": -0.03, "O3": -0.2}, "work_function_eV": {"the_layer_alone": 6.58, "with_it": 6.76}, "wavenumbers_cm-1": "39 100 156 206 249 363 435 599 1133", "to_the_nearest_spectators_Å": ["O1–O(l) 2.99", "O1–O(l) 2.99", "O1–O(l) 3.05"], "structure_Å": "O1 0.00 0.00 1.64; O2 0.19 -1.81 2.27; O3 1.31 -2.23 1.83; Rh(s) 0.07 0.04 -0.16; Rh(s) 1.38 -2.30 -0.17; O(l) -2.51 1.54 1.15; O(l) -2.54 -1.48 1.09; O(l) 2.58 1.56 1.15"}}, "notes": ["On the clean face's lowest proposed path DFT found no saddle, as it only falls towards the products, so there is no top to compare."], "doubts": ["Some of these results are doubtful; see the notes after them."], "notes_on_the_results": {"doubts": ["On PET-MAD 19 of 56 starts of O3* broke up, so it may split where it reaches the slab, as most of those starts put it in a ready hole in the layer. Its state is only the lowest that stayed whole.", "In rev-vdW-DF2 1 of 3 starts of O2* on the clean face didn't stay as they were. The lowest of those became 2 O*, 2.59 eV below the given state, which may be short-lived.", "On a rigid slab the saddle has no imaginary mode, so its lowest one is left out of the rates."]}, "run_times": ["a search for a fragment's layers with the learned potential PET-MAD (84 atoms): 712 s on 16 vCPUs (AMD EPYC).", "anneals by molecular dynamics, and relaxations with a learned potential, and not DFT (74 atoms): 93 s on one shared H100.", "relaxations with a learned potential, and not DFT (74 atoms): 2 s on one shared H100.", "rev-vdW-DF2 relaxation of a slab in our DFT code, 5 runs (74 atoms): 32 to 36 s each on 16 vCPUs (AMD EPYC).", "rev-vdW-DF2 single point on a slab in our DFT code, with a search for lower electronic states, 3 runs (74 to 77 atoms): 22 to 1,103 s each on 16 vCPUs (AMD EPYC, Intel Xeon).", "a search for a fragment's poses with the learned potential PET-MAD (67 atoms): 278 s on 16 vCPUs (AMD EPYC).", "a search for a step's saddles with the learned potential PET-MAD, 2 runs (67 to 77 atoms): 606 to 910 s each on 16 vCPUs (AMD EPYC).", "a search for a fragment's poses among spectators with the learned potential PET-MAD (77 atoms): 439 s on 16 vCPUs (AMD EPYC).", "rev-vdW-DF2 search for a saddle and its ends in our DFT code, with the learned potential PET-MAD choosing the steps (77 atoms): 1,592 s on 16 vCPUs (Intel Xeon).", "r²SCAN+rVV10 single point on a slab in our DFT code, with a search for lower electronic states, 2 runs (74 to 77 atoms): 106 to 118 s each on 16 vCPUs (AMD EPYC).", "optB88-vdW single point on a slab in our DFT code, with a search for lower electronic states, 2 runs (74 to 77 atoms): 52 to 145 s each on 16 vCPUs (AMD EPYC, Intel Xeon).", "RPBE single point on a slab in our DFT code, with a search for lower electronic states, 2 runs (74 to 77 atoms): 33 to 81 s each on 16 vCPUs (AMD EPYC, Intel Xeon).", "rev-vdW-DF2 force constants of an adsorbate by finite differences in our DFT code (77 atoms): 526 s on 16 vCPUs (Intel Xeon)."]}